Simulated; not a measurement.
{"conductor": "Al3Ir (space group P6_3/mmc)", "space_group": "P6_3/mmc (194)", "shape": "a free-standing wire along [2-1-10]", "atoms_in_the_bare_cut's_repeat": "Al12Ir4", "nominal_diameter_nm_at_r²SCAN's_lattice": 0.85, "series": ["The wires of Al3Ir (space group P6_3/mmc) along [2-1-10]", "Conductors' bare wires of about 0.8 nm in diameter"], "about": "The ballistic conductance counts the channels that are open along the current, with the atoms at rest. It's the most that this perfect periodic structure could pass, with ideal contacts, and isn't a resistivity: a real line conducts far less once it's longer than a mean free path, and roughness can scatter its surface's states most.", "method": "Plane-wave PAW DFT in VASP, in r²SCAN, PBEsol, RPBE and PBEsol+SOC, at 450 eV, with the datasets Al and Ir, about 11 Å of vacuum and no dipole correction. The structure is r²SCAN's, and in PBEsol and RPBE it's scaled evenly to that method's own bulk volume, without being relaxed again. PBEsol+SOC adds spin–orbit coupling to PBEsol's converged potential, without further self-consistency. The self-consistent run, which gives the work function, has a Gaussian smearing of 0.06 eV, and k-points that span 60 Å or more. In its fixed potential we took the bands and their slopes at 43 k-points in r²SCAN, on a mesh that is 3 times as fine near the Fermi level. Our own script then continued each level linearly across its cell of that mesh, found the chemical potential at 300 K, and averaged the number of open channels over the electrons' energies. The bulk's values are calculated likewise, along the same direction. The nominal diameter and cross-section are those of a cylinder that holds the conductor's atoms at the bulk's mean volume for an atom. The excess energy is at 0 K, over as much of the bulk crystal as its atoms make. 1 fΩ m² is 10⁻¹⁵ Ω m², and one quantum is 77.5 µS.", "structure_found_by": "Of the round cuts of about this diameter through the crystal, we took the one that breaks the fewest bonds for its girth and keeps near the formula, by a count of bonds and not by DFT. It keeps r²SCAN's bulk lattice along its axis, in the shortest repeat. PBEsol relaxed all its atoms, both as cut and from a shaken start with no symmetry. The shaken one ended no lower, to within 6 meV, so r²SCAN then relaxed the other. Longer repeats and other packings weren't searched, so it needn't be the lowest form, and a real wire might reconstruct or break up. r²SCAN's relaxation has 0.1 eV of smearing, and k-points that span 80 Å or more. With those it also tried a start with parallel moments and one with mixed signs. No moment of 0.1 μB stayed that lowers the cell by 3 meV, so the final runs start with no spin. r²SCAN was also searched again with its final run's settings, from parallel and mixed moments, and the lowest settled state is taken if it's over 3 meV lower, in that method alone and with no further relaxation.", "tests": "Our sums gave free electrons' exact conductance within 1% in one, two and three dimensions, but they can miscount at a node or a small gap, usually upwards, unless the mesh there is very fine. Several metals' bulk conductances are within about 1% of those that a second code, our DFT code, gave by another method, and CoSi's and CuAl2's within 3%. A finer mesh moved most tested bulks' by at most about 1%. In six wires, of Cu, Ru, Mo, NiAl, CoSi and NbAs, a cutoff of 600 eV, 5 Å more vacuum or denser k-points in the self-consistent run moved r²SCAN's conductance by at most 1.3%, its excess energy by 0.2% and its work function by 0.09 eV (2%). Two other settings matter more. ", "lab_check": "The conductance hasn't been checked against measurements. The work functions missed our check, on 24 clean faces of ten elements, in films of 1.5 nm or more, against Derry, Kern and Worth's recommended values (as arXiv:1902.07811 quotes them). On average r²SCAN's were 0.28 eV (5.9%) off, PBEsol's 0.20 eV (4.2%) and RPBE's 0.41 eV (8.7%), mostly too low, where our mark was 5%. Their changes between faces were 38 to 43% off, against a mark of 35%, though about 89% had the right sign.", "doubts": ["Some of these results are doubtful; see the notes after them."], "results": {"r²SCAN": {"ballistic_conductance_along": {"[2-1-10]": {"in_quanta_of_2e2_over_h": 3.3, "per_area_of_the_cross_section_per_fOhm_m2": 0.447, "the_bulk's_per_fOhm_m2": 0.235, "over_the_bulk's": 1.9, "quanta_with_the_chemical_potential_shifted_by_eV": {"-0.2": 1.42, "-0.1": 2.79, "+0.1": 4.62, "+0.2": 4.07}, "conductivity_over_the_bulk's_if_all_states_had_one_lifetime": 2.21}}, "density_of_states_at_the_chemical_potential_per_eV_and_atom_of_the_conductor": 0.355, "the_bulk's_density_of_states": 0.224, "work_function_eV": 4.03, "excess_energy_eV_per_atom": 0.72, "excess_energy_per_nominal_surface_J_m2": 1.61}, "PBEsol": {"lengths_scaled_by": 0.9998, "ballistic_conductance_along": {"[2-1-10]": {"in_quanta_of_2e2_over_h": 3.17, "per_area_of_the_cross_section_per_fOhm_m2": 0.429, "the_bulk's_per_fOhm_m2": 0.268, "over_the_bulk's": 1.6, "quanta_with_the_chemical_potential_shifted_by_eV": {"-0.2": 1.58, "-0.1": 2.74, "+0.1": 4.63, "+0.2": 4.45}, "conductivity_over_the_bulk's_if_all_states_had_one_lifetime": 1.84}}, "density_of_states_at_the_chemical_potential_per_eV_and_atom_of_the_conductor": 0.352, "the_bulk's_density_of_states": 0.249, "work_function_eV": 4.07, "excess_energy_eV_per_atom": 0.74, "excess_energy_per_nominal_surface_J_m2": 1.66}, "RPBE": {"lengths_scaled_by": 1.0118, "ballistic_conductance_along": {"[2-1-10]": {"in_quanta_of_2e2_over_h": 3.16, "per_area_of_the_cross_section_per_fOhm_m2": 0.418, "the_bulk's_per_fOhm_m2": 0.259, "over_the_bulk's": 1.62, "quanta_with_the_chemical_potential_shifted_by_eV": {"-0.2": 1.53, "-0.1": 2.53, "+0.1": 4.6, "+0.2": 4.56}, "conductivity_over_the_bulk's_if_all_states_had_one_lifetime": 1.81}}, "density_of_states_at_the_chemical_potential_per_eV_and_atom_of_the_conductor": 0.402, "the_bulk's_density_of_states": 0.251, "work_function_eV": 3.95, "excess_energy_eV_per_atom": 0.606, "excess_energy_per_nominal_surface_J_m2": 1.33}, "PBEsol+SOC": {"lengths_scaled_by": 0.9998, "ballistic_conductance_along": {"[2-1-10]": {"in_quanta_of_2e2_over_h": 2.95, "per_area_of_the_cross_section_per_fOhm_m2": 0.399, "the_bulk's_per_fOhm_m2": 0.267, "over_the_bulk's": 1.49, "quanta_with_the_chemical_potential_shifted_by_eV": {"-0.2": 1.11, "-0.1": 1.86, "+0.1": 2.93, "+0.2": 3.04}, "conductivity_over_the_bulk's_if_all_states_had_one_lifetime": 0.933}}, "density_of_states_at_the_chemical_potential_per_eV_and_atom_of_the_conductor": 0.449, "the_bulk's_density_of_states": 0.254}}, "agreement_on_the_conductance_per_area": {"[2-1-10]": {"range_across_methods_as_percent_of_their_mean": 11, "it_is": "above the bulk's in every method"}}, "inside_the_wire": {"about": "In r²SCAN. The shares of the conductance along [2-1-10] weigh each state by its projections on the atoms' spheres, which favour d orbitals.", "a_bond_joins_atoms_of_the_ideal_cut_within_A": 3.06, "percent_of_the_bulk's_bonds_lost": 29, "mean_change_in_a_bond's_length_percent": -2.5, "widest_distance_across_between_nuclei_A": 7.5, "percent_of_atoms_that_lost_a_bond": 88, "percent_of_the_conductance_on_those": 97}, "structure_in_r²SCAN": {"repeat_A": [[4.2693, 0.0, 0.0]], "currents'_directions": {"[2-1-10]": [1.0, 0.0, 0.0]}, "atoms_A": [["Al", 2.135, 5.538, 7.979], ["Al", 0.0, 4.312, 9.081], ["Ir", 2.135, 5.522, 10.475], ["Ir", 0.0, 4.328, 6.586], ["Al", 2.135, 3.078, 10.941], ["Al", 2.135, 3.018, 6.512], ["Al", 0.0, 6.832, 10.549], ["Al", 0.0, 6.772, 6.12], ["Al", 2.135, 7.814, 9.386], ["Al", 0.0, 2.036, 7.675], ["Al", 2.135, 5.426, 5.444], ["Al", 0.0, 4.424, 11.617], ["Ir", 2.135, 7.771, 6.923], ["Ir", 0.0, 2.079, 10.137], ["Al", 0.0, 8.612, 7.935], ["Al", 2.135, 1.238, 9.126]]}, "notes_on_the_results": {"doubts": ["An atom moved by 0.6 Å from the ideal cut, so this has partly rebuilt itself, and may no longer have the named faces or the crystal's packing."]}, "run_times": ["r²SCAN relaxation of a bulk crystal, in VASP, 2 runs (8 atoms): 83 to 162 s each on 16 vCPUs (AMD EPYC, Intel Xeon).", "r²SCAN bands of a bulk crystal, in VASP (8 atoms): 291 s on 32 vCPUs (AMD EPYC).", "PBEsol relaxation of a bulk crystal, in VASP, 2 runs (8 atoms): 23 to 60 s each on 16 vCPUs (AMD EPYC, Intel Xeon).", "PBEsol bands of a bulk crystal, in VASP (8 atoms): 120 s on 32 vCPUs (Intel Xeon).", "RPBE relaxation of a bulk crystal, in VASP, 2 runs (8 atoms): 17 to 88 s each on 16 vCPUs (AMD EPYC).", "RPBE bands of a bulk crystal, in VASP (8 atoms): 118 s on 32 vCPUs (AMD EPYC).", "PBEsol bands with spin–orbit coupling of a bulk crystal, in VASP (8 atoms): 582 s on 32 vCPUs (Intel Xeon).", "PBEsol relaxation of a wire, in VASP, 2 runs (16 atoms): 176 to 191 s each on 32 vCPUs (AMD EPYC).", "r²SCAN relaxation of a wire, in VASP (16 atoms): 160 s on 32 vCPUs (AMD EPYC).", "r²SCAN single point of a wire, in VASP, 4 runs (16 atoms): 343 to 696 s each on 32 vCPUs (AMD EPYC, Intel Xeon).", "r²SCAN bands of a wire, in VASP (16 atoms): 510 s on 32 vCPUs (AMD EPYC).", "r²SCAN single point of a bulk crystal, in VASP (8 atoms): 365 s on 16 vCPUs (Intel Xeon).", "PBEsol bands of a wire, in VASP (16 atoms): 248 s on 32 vCPUs (AMD EPYC).", "PBEsol single point of a bulk crystal, in VASP (8 atoms): 101 s on 16 vCPUs (AMD EPYC).", "RPBE bands of a wire, in VASP (16 atoms): 234 s on 32 vCPUs (AMD EPYC).", "RPBE single point of a bulk crystal, in VASP (8 atoms): 116 s on 16 vCPUs (AMD EPYC).", "PBEsol bands with spin–orbit coupling of a wire, in VASP (16 atoms): 1,342 s on 32 vCPUs (AMD EPYC)."]}